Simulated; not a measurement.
{"what": "Modifying a surface, as before an etch: added H, on a rearranged form of bare β-Ga₂O₃(010)", "coverage": "10 H atoms in the cell, which is 7.3 per nm², or 5 for each (1×1) cell of the unreconstructed face", "series": "The coverage changes, through 4, 10, 14, 20 and 28 in the cell.", "method": "Plane-wave PAW DFT in our DFT code, with a smooth cutoff centred on 570 eV, a Γ-centred 2×2 mesh, a dipole correction, and Gaussian smearing of 0.02 eV, extrapolated to zero. Slabs and gases were relaxed in r²SCAN+rVV10. RPBE, rev-vdW-DF2 and HSE06 are single points on the r²SCAN+rVV10 structures and lattice, and of those only rev-vdW-DF2 has dispersion. The cell keeps the untreated lattice, so a modified layer can be strained. Energies have no zero-point, thermal or spin–orbit terms, and none is a barrier. Each slab's energy had a search for lower electronic states, spin-polarised ones included (a lighter one in HSE06). Each gas is the lowest of a few shapes, in each functional's own lowest spin, which needn't be the measured ground state.", "starting_surface": "Ga₄₈O₇₂, over 137.4 Å². The slab was cut from the bulk crystal, with 6 planes, of which the lowest 2 are held. Its back is bare and relaxed. All that, and any count in its name, describes the surface as it was first made. A further search with nothing added, on learned potentials and then in DFT, found a rearranged form, which is the start here. Its energy against the first, in eV a cell, is -1.19 in r²SCAN+rVV10, -2.11 in RPBE and -1.30 in rev-vdW-DF2. Back bonds broken: 10 Ga–O. New ones: 14 Ga–O. Atoms other than H, N, O, S and halogens that lie over 1.2 Å from the first places that they best match: 4 Ga (up to 4.7 Å). Its top, from which heights count, lies 1.4 Å above the first form's. A real surface needn't have this form.", "search": "Basin hopping with short anneals, on the learned potentials PET-MAD-XS and PET-MAD-S (1.6), which have no spin, tried 8,834 structures, with the added atoms on the surface, in its bonds and beneath it. From the lowest, 200 more were tried on another learned potential. The lowest from a search that began on the surface as it was first made was a start and a candidate too. The lowest structures at a neighbouring coverage (after a further search) were also tried here, first on a learned potential. The surface's own atoms could move, but none was added or lost. A structure didn't count if a molecule had come off (but for a hydride that hydrogen bonds hold), if two like added atoms had bonded, if one lay among the held atoms, or if it stood over 6 Å above the starting top. DFT calculated 21 of them and relaxed 4, with PET-MAD-S choosing the optimiser's steps. The lowest in this cell needn't be the real surface's form, nor one that it can reach.", "known_errors": "This surface's values haven't been checked against measurements. On elemental metals, r²SCAN+rVV10 overbound 14 measured adatoms by a mean 12% of their bonds (0.41 eV), and RPBE erred by 5%. Against nine measured enthalpies of reactions among main-group gases, the bare electronic energies were off by a mean 2% (0.16 eV) in r²SCAN+rVV10, 8% in RPBE, 5% in rev-vdW-DF2 and 2% in HSE06. Against four of tungsten's fluorides, which also lack spin–orbit coupling, r²SCAN+rVV10 overbound by a mean 7% (0.9 eV). Removal energies haven't been checked against measurements, and aren't etch rates. They can jump by several eV between coverages, with how well the hole heals. Of about 1,600 whose remaining atoms another calculation also reached, a fifth were over 10% lower with the rest in its lowest known form. RPBE's removal energies can be far below the others'. In one test each on Si, TiN and HfO₂, relaxing the slabs in RPBE at its own volume raised them by 1, 5 and 19% (up to 0.65 eV), which closed under a fifth of that difference. A second search, twice as hard and from another seed, ended over 0.05 eV a cell above or below the first in 3 of 78 plain overlayers, and in 33 of 76 rebuilt layers. Those 33 differed by a median 3% of the mean reaction energy (0.04 eV), and four by over 10%. On the same structures and one k-point, VASP differed from our DFT code by a mean 0.7% in both 173 reaction energies (0.01 eV) and 100 removal energies (0.03 eV). Lower structures can still have been missed. A rebuilt layer's shift of levels depends on the structure that its search ended in, which all the methods share. In 76 such layers a second search moved it by a mean 22% (0.24 eV) in r²SCAN+rVV10, and by up to 2 eV, with a change of sign. It moved 78 plain overlayers' shifts by a mean 4%, and seven of those by 0.05 to 0.5 eV.", "lowest_structure_in_r²SCAN+rVV10": "Back bonds broken in the cell: 14. Added atoms that lie beneath a neighbour, other than H on N, O or a halogen: 0. Atoms other than H, N, O, S and halogens that lie over 1.2 Å from the starting places that they best match: 4 Ga (up to 5.0 Å). New bonds among the surface's own atoms: 10 Ga–O. These changes count from the rearranged start. Of the back bonds of the surface as it was first made it breaks fewer (none), so some may only undo that rearrangement.", "reaction_energies_eV (negative is downhill)": [{"reaction": "1/2 H₂(g) → H(surface)", "mean_from_the_starting_surface": {"r²SCAN+rVV10": -0.66, "RPBE": -0.34, "rev-vdW-DF2": -0.55, "HSE06": -0.58}, "methods_on_its_sign": "they agree", "mean_from_4_to_10_in_the_cell": {"r²SCAN+rVV10": -0.62, "RPBE": -0.28, "rev-vdW-DF2": -0.5, "HSE06": -0.54}}, {"reaction": "H(g) → H(surface)", "mean_from_the_starting_surface": {"r²SCAN+rVV10": -2.99, "RPBE": -2.63, "rev-vdW-DF2": -2.98, "HSE06": -2.85}, "methods_on_its_sign": "they agree"}], "taking_off_an_atom": {"about": "The energy to take one atom of the surface into the gas, alone or with ligands from within 5 Å. PET-MAD-S ranked up to 12 unlike atoms that have enough within that reach, mostly with only their own and the nearest others, and DFT relaxed what the easiest of those left behind. That had no further search, so each value is an upper bound on its reaction's energy in this cell. A lone atom was taken from a modified site. Bonds and moves are net changes, since a like atom can drop into the hole. Only these products were tried.", "from_this_surface": [{"leaves_as": "H₂O(g)", "its_unpaired_electrons_in_r²SCAN+rVV10": 0, "energy_eV": {"r²SCAN+rVV10": 2.2, "RPBE": 1.0, "rev-vdW-DF2": 1.67, "HSE06": 1.81}, "methods_on_the_sign": "they agree", "bonds_cut": {"Ga–O": 2, "Ga–H": 1, "O–H": 1}, "net_bonds_gained_by_the_rest": {"Ga–Ga": 1}, "its_ligands": "It had none of its 2 ligands, and took 2 from other atoms.", "atoms_tried": 12, "largest_move_of_the_rest_Å": 0.36}]}, "the_modified_layer": {"about": "All in r²SCAN+rVV10, as means over each group. For the surface's own atoms, two numbers are the values before and after the modification. Bonds are judged by distance. A back bond joins two of the starting surface's atoms, other than H and terminal groups, and counts as broken once it's 25% longer or another atom has gone into it. ICOHP (more negative for a stronger covalent bond, and not a bond energy) and the bond order ICOBI come from our DFT code's own, still provisional projection, and compare only between bonds of the same elements. Bader's charges are left out where their basins are in doubt. Löwdin's depend on the projection, and show only trends.", "added_atoms": [{"atoms": "5 H, bonded to 1 Ga", "height_over_those_Å": 1.35, "Bader_charge_e": -0.37, "Löwdin_charge_e": -0.12, "H–Ga": {"length_Å": 1.539, "ICOHP_eV": -6.18, "ICOBI": 0.86}}, {"atoms": "5 H, bonded to 1 O", "height_over_those_Å": 0.7, "Bader_charge_e": 0.6, "Löwdin_charge_e": 0.41, "H–O": {"length_Å": 0.973, "ICOHP_eV": -9.17, "ICOBI": 0.78}}], "lowest_and_highest_added_atom_over_the_starting_top_Å": [-1.21, 0.01], "mean_distance_to_the_nearest_like_added_atom_Å": {"H": 2.59}, "the_surface's_atoms": [{"atoms": "5 Ga, bonded to 1 H of the added atoms", "rise_Å": -0.22, "Bader_charge_e": [1.91, 1.7], "change_of_Löwdin_charge_e": -0.29, "back_bonds_an_atom": {"before": 4.2, "kept": 2.0, "broken": 2.2, "new": {"O": 1.2}}, "kept_back_bonds": {"to": "O", "length_Å": [1.925, 1.927], "ICOHP_eV": [-5.19, -4.98], "ICOBI": [0.575, 0.539]}}, {"atoms": "5 O, bonded to 1 H of the added atoms", "rise_Å": -1.17, "Bader_charge_e": [-1.23, -1.27], "change_of_Löwdin_charge_e": 0.07, "back_bonds_an_atom": {"before": 2.2, "kept": 0.8, "broken": 1.4, "new": {"Ga": 1.2}}, "kept_back_bonds": {"to": "Ga", "length_Å": [1.863, 1.933], "ICOHP_eV": [-6.16, -5.07], "ICOBI": [0.684, 0.535]}}], "broken_back_bonds_in_the_cell": 14}, "levels_eV": {"about": "The edges are the highest filled and lowest empty levels on the mesh, from the vacuum over the top face. The whole slab's are often states of its untreated back, so the upper half's take only levels with a third or more of their weight above about the starting slab's middle, and can jump by 1 eV or more as a level crosses that share. They are a thin slab's, which may be surface states, and aren't the bulk's ionisation energy or electron affinity.", "edges": {"r²SCAN+rVV10": {"before": {"whole_slab": [-7.34, -5.38], "upper_half": [-7.34, -4.66]}, "after": {"whole_slab": [-5.88, -3.73], "upper_half": [-6.37, -2.77]}}, "HSE06": {"before": {"whole_slab": [-8.12, -5.04], "upper_half": [-8.12, -4.31]}, "after": {"whole_slab": [-6.67, -3.34], "upper_half": [-7.17, -2.38]}}}, "rise_of_the_vacuum_level_over_the_held_atoms'_potential": {"r²SCAN+rVV10": -1.61, "RPBE": -1.52, "rev-vdW-DF2": -1.58, "HSE06": -1.65}}, "other_structures": {"others_that_r²SCAN+rVV10_relaxed_to_within_0.01_to_0.2_eV_a_cell": 0, "some_with_other_sites_or_bonds (which needn't be the next lowest)": [{"r²SCAN+rVV10_energy_above_this_one_eV_a_cell": 0.51, "added_atoms": "6 H bonded to 1 O; 4 H bonded to 1 Ga. Broken bonds of the surface's own: 15. New ones: 11."}, {"r²SCAN+rVV10_energy_above_this_one_eV_a_cell": 3.51, "added_atoms": "6 H bonded to 1 O; 4 H bonded to 1 Ga. Broken bonds of the surface's own: 0."}]}, "structure": {"about": "Relaxed in r²SCAN+rVV10, in Cartesian Å, and without its 80 deepest atoms.", "cell": [[11.595, 0.0, 0.0], [-2.913, 11.854, 0.0], [0.0, 0.0, 27.0]], "added": ["H 10.08 0.28 11.17", "H 4.29 0.28 11.16", "H 5.28 7.84 11.16", "H -1.33 11.63 11.16", "H 4.36 11.74 11.13", "H 2.36 9.85 10.50", "H 8.11 9.89 10.49", "H 0.59 2.03 10.48", "H 6.38 2.03 10.45", "H 6.93 5.79 9.95"], "others": ["Ga -1.33 10.80 9.86", "Ga 10.04 1.07 9.85", "Ga 4.24 1.07 9.85", "Ga 4.47 10.91 9.84", "O 2.95 5.79 9.78", "O -0.03 6.03 9.77", "O 8.55 5.79 9.77", "O 5.96 5.82 9.71", "O 8.65 9.82 9.69", "O 0.10 9.59 9.69", "O 8.60 2.26 9.69", "O 2.79 2.26 9.69", "O 0.06 2.08 9.68", "O 2.86 9.86 9.67", "Ga 5.60 7.87 9.65", "O 5.84 2.10 9.65", "O 5.90 9.82 9.56", "Ga -0.08 7.77 9.35", "Ga 2.97 4.07 9.34", "Ga 8.80 4.06 9.32", "Ga 2.89 6.87 8.31", "Ga 8.63 6.92 8.29", "Ga 0.03 5.00 8.28", "O -1.39 11.81 8.28", "O 4.28 0.06 8.27", "O 10.11 0.10 8.26", "O 7.09 7.96 8.25", "Ga 7.27 9.99 8.24", "Ga 1.51 9.97 8.24", "O 7.30 0.01 8.23", "Ga 1.38 1.88 8.21", "Ga 7.19 1.89 8.18", "Ga 5.80 4.86 8.17", "O 4.46 7.80 8.15", "O 1.38 7.97 8.12", "O 1.52 3.88 8.09", "O 7.36 3.85 8.04", "O -1.41 7.87 8.03", "O 10.10 3.99 8.01", "O 4.26 3.92 7.98"]}, "run_times": ["r²SCAN+rVV10 relaxation of the starting surface in our DFT code, with other functionals' single points, 2 runs (120 atoms): 892 to 924 s each on 16 vCPUs (AMD EPYC, Intel Xeon 6975P-C).", "r²SCAN+rVV10 relaxations of a gas in our DFT code, with other functionals' single points, 3 runs (1 to 3 atoms): 29 to 800 s each on 8 vCPUs (AMD EPYC).", "relaxations with the treatment undone, on the learned potential PET-MAD-S (1.6): 29 s on 16 vCPUs (AMD EPYC).", "HSE06 single points in our DFT code, from r²SCAN+rVV10's states, 2 runs (120 to 130 atoms): 2,570 to 3,874 s each on 32 vCPUs (AMD EPYC 9755, Intel Xeon).", "basin hopping on the learned potentials PET-MAD-XS and PET-MAD-S (1.6), 4 runs (130 atoms): 2,484 to 3,161 s each on 16 vCPUs (AMD EPYC, Intel Xeon).", "random changes to structures, with no calculation: 12 s on 4 vCPUs (Intel Xeon).", "relaxations with a learned potential, and not DFT, 3 runs (130 atoms): 2 to 42 s each on one shared H100.", "r²SCAN+rVV10 relaxations of a coverage's candidates in our DFT code, with other functionals' single points (130 atoms): 2,497 s on 16 vCPUs (AMD EPYC).", "r²SCAN+rVV10 relaxations of the surfaces that products leave behind, in our DFT code, with other functionals' single points (127 atoms): 821 s on 16 vCPUs (AMD EPYC)."]}